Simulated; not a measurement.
{"formula": "Ag3IrF7", "space_group": "Cm", "property": "dielectric response", "method": {"name": "PBEsol+U (U = 2.5 eV on Ir) perturbation theory, at 0 K, in its magnetic order", "program": "dft", "known_error": "In our tests of PBEsol on magnetic insulators, nearly all with a U, the electronic permittivity was typically 17% above the measured one (17 crystals, whose mean errors ran from 5 to 40%), and the static one typically 15% off, mostly too high, and at worst by about 43% (19, many measured at room temperature), but no tested crystal had a moment on a 4d or 5d metal."}, "notes": ["The indices and the reflectance, at normal incidence, hold well below the gap and above the vibrations, and the polarisability is by Clausius and Mossotti's relation. A single permittivity is a mean over directions, and the single index and the reflectance follow from the mean electronic permittivity. The principal indices are listed lowest first, and the birefringence is their spread.", "Tensors have x along a and y in the plane of a and b, and a Born tensor is that of the atom at its site's listed position, with a row for each direction of the field. An element's sites are numbered in the structure's order.", "The listed frequencies are harmonic, at Γ and transverse, with each degenerate set given once. Stability away from Γ wasn't calculated.", "The static permittivity is for a cell that keeps its shape, so it leaves out any part from a piezoelectric strain.", "The remaining notes are on the crystal's structure and ground state.", "The ground state's two gaps alone don't show whether spin–orbit coupling has inverted the bands.", "The magnetic orders were compared without spin–orbit coupling, which is strong on Ir, and can change which is lowest.", "r²SCAN can choose the wrong magnetic order, or give one to a crystal that really has none."], "caution": "Some of these results are doubtful; see the notes after them.", "values": {"static_permittivity": 9.94, "electronic_permittivity": 5.28, "ionic_permittivity": 4.66, "refractive_index": 2.3, "principal_refractive_indices": [2.127, 2.314, 2.441], "birefringence": 0.314, "reflectance_below_the_gap": 0.155, "electronic_polarisability_Å3_per_formula_unit": 22.3, "static_permittivity_tensor": [[8.77, 0, 0.85], [0, 10.8, 0], [0.85, 0, 10.2]], "electronic_permittivity_tensor": [[4.59, 0, 0.22], [0, 5.96, 0], [0.22, 0, 5.29]], "born_charges_e": [{"site": "Ag1", "mean": 1.43, "tensor": [[1.39, 0, -0.12], [0, 1.39, 0], [-0.16, 0, 1.53]]}, {"site": "Ag2", "mean": 1.29, "tensor": [[1.25, 0.24, -0.07], [0.06, 1.27, -0.13], [-0.11, -0.35, 1.34]]}, {"site": "Ir", "mean": 3.62, "tensor": [[2.78, 0, 0.66], [0, 4.18, 0], [0.32, 0, 3.9]]}, {"site": "F1", "mean": -0.99, "tensor": [[-0.93, 0, 0.49], [0, -0.72, 0], [0.47, 0, -1.32]]}, {"site": "F2", "mean": -1.05, "tensor": [[-1.08, 0, 0.5], [0, -1.26, 0], [0.53, 0, -0.83]]}, {"site": "F3", "mean": -1.18, "tensor": [[-1.49, 0, 0.43], [0, -0.8, 0], [0.17, 0, -1.27]]}, {"site": "F4", "mean": -1.14, "tensor": [[-0.96, 0.2, -0.52], [0.09, -1.29, 0.65], [-0.33, 0.72, -1.19]]}, {"site": "F5", "mean": -1.06, "tensor": [[-0.64, 0.2, -0.39], [0.32, -1.38, 0.75], [-0.23, 0.37, -1.15]]}], "infrared_active_frequencies_cm-1": [48, 53, 68, 70, 80, 81, 90, 96, 96, 102, 113, 116, 164, 184, 203, 206, 221, 226, 226, 256, 286, 294, 320, 352, 505, 511, 534, 538, 561, 577], "permittivity_that_each_adds": [0.67, 0.32, 0.0, 1.16, 0.75, 0.32, 0.0, 0.02, 0.15, 0.0, 0.01, 0.09, 0.12, 0.0, 0.04, 0.02, 0.02, 0.0, 0.01, 0.08, 0.05, 0.15, 0.02, 0.17, 0.12, 0.02, 0.11, 0.17, 0.08, 0.01], "other_optical_frequencies_cm-1": [], "highest_polar_longitudinal_frequency_cm-1": 581}, "structure": {"cell": {"a": 8.263, "b": 7.497, "c": 5.935, "beta": 119.94}, "sites": [["Ag", "2a", 0, 0, 0], ["Ag", "4b", 0.0219, 0.2313, 0.4138], ["Ir", "2a", 0.5185, 0, 0.9295], ["F", "2a", 0.0332, 0, 0.6497], ["F", "2a", 0.3961, 0, 0.1457], ["F", "2a", 0.6548, 0, 0.7325], ["F", "4b", 0.1757, 0.3124, 0.1609], ["F", "4b", 0.3649, 0.1863, 0.7011]], "relaxed_in": "r²SCAN", "starting_structure": "a calculated one from the Alexandria database"}, "ground_state": {"method": "r²SCAN", "program": "dft", "energy_above_hull_meV_per_atom": 17, "magnetic_order": "ferromagnetic", "kind_of_order_is_decided_in_this_method": false}, "notes_on_the_results": {"notes": ["Those differ slightly, which adds to the error of any difference between the runs, and can by itself fail a check.", "In r²SCAN the gap is under 0.3 eV, so the crystal was relaxed again in PBEsol+U, with a U of 2.5 eV on Ir. These results are for that crystal, and the structure that is given is the one from which it began. The new cell is 0.3% smaller, and its gap on the k-mesh is 0.44 eV.", "The k-mesh may be coarse for the vibrations. It wasn't refined further, since a small error in their forces would change the static permittivity by under 4%.", "The least direct gap is only 0.44 eV in PBEsol+U, whose gaps are usually too narrow, so the electronic permittivity and the figures that grow with it may be too large. In our tests r²SCAN's ε∞ was 7% above measurement in GaAs, but 29% in Cu₂O, whose band edge has d states.", "Of the 4.66 that the ions add to the mean permittivity, 1.16 comes from the vibration at 70 cm⁻¹ (kinetic energy 56% Ag, 28% F and 17% Ir), 0.75 from that at 80 cm⁻¹ (48% Ag, 28% Ir and 23% F) and 0.67 from that at 48 cm⁻¹ (51% F and 47% Ag). The polar vibrations' mean frequency, weighted by what each adds and taken over inverse squares, is 75 cm⁻¹.", "The lowest optical vibration's kinetic energy is 51% F and 47% Ag, and the highest one's 97% F.", "Spin–orbit coupling may invert the bands, and these values, which leave it out, could then be far off.", "With so narrow a gap the electronic permittivity can be far off.", "A separate calculation in HSE06, on the structure that is given, gave a mean electronic permittivity of 3.10. HSE06 was usually the nearer to measurement in our tests on magnets, so this record's electronic permittivity and indices may be too high by more than its known error says. But with so narrow a gap HSE06's can be far off too.", "The remaining notes are on the crystal's structure and ground state.", "The magnetic order is undecided, since the lowest states are too close to rank with confidence.", "The gap depends on the order: in r²SCAN and on the same k-points, another state, with opposed spins and no net moment, has a gap that is 0.10 eV wider.", "Without a U, the gap in r²SCAN of a compound with moments on an open d shell can be several times too narrow.", "Spin–orbit coupling takes the ground state's largest spin moment from 0.47 to 0.31 μB."]}, "run_times": {"this_property": ["PBEsol+U single point, 10 runs (11 atoms, spin-polarised): from 13 s (36 k-points, light settings) to 1.7 min (288 k-points) on 4 vCPUs (Intel Xeon), summing to 6.1 min.", "PBEsol+U search for the lowest filling of the orbitals, 2 runs (11 atoms, 18 k-points, spin-polarised, light settings): 15 to 79 s each on 4 vCPUs (Intel Xeon).", "PBEsol+U single point, 2 runs (11 atoms, spin-polarised): 28 s (36 k-points, light settings) and 50 s (60 k-points) on 4 vCPUs (Intel Xeon).", "PBEsol+U relaxation (11 atoms, 120 k-points, spin-polarised, 10 steps): 20 s on 16 vCPUs (AMD EPYC).", "PBEsol+U single point with band energies, 3 runs (11 atoms, 252 k-points, spin-polarised): from 23 s (bands at 34 k-points) to 55 s (bands at 225 k-points) on 16 vCPUs (Intel Xeon), summing to 1.7 min.", "PBEsol+U DFPT Γ-point phonons, permittivity and Born charges with their ground state (11 atoms, 252 k-points, further k-points of its own for the field's response, spin-polarised): 2.2 min on 16 vCPUs (AMD EPYC).", "Together these used 1.7 vCPU-hours."]}}